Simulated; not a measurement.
{"formula": "Pb2Nb2O3(SeO3)4", "space_group": "C2/c", "property": "a calculation that gave no result", "of": "the paramagnet's gap, local moments and mass enhancement, from its d electrons' repulsion", "method": {"name": "DFT+DMFT, starting from the crystal as relaxed in r²SCAN", "program": "Quantum ESPRESSO 7.5", "settings": {"double_counting": "following", "kelvin": 600, "anion_u": true}, "in_general": "Dynamical mean-field theory solves open d shells' density–density repulsion by quantum Monte Carlo, without magnetic order, spin–orbit coupling or correlations between atoms. It starts from DFT, with a fixed U lowering anions' p levels. U is from linear response (±0.5 eV), and J 70% of the atom's. Gaps are mostly within 1 eV of measurement (Fe₂O₃'s is nearly doubled), γ within about threefold. Some Mott insulators stay metallic. Its bands are r²SCAN's, or PBEsol's if that loop fails, lets a d count run away or loses a high spin. In our tests its gaps on r²SCAN's and PBEsol's bands differed by up to about 0.8 eV, either way. On r²SCAN's its γ was lower in 9 of 10 metals, typically by 15%, and so further below measurement in 8. On r²SCAN's bands over a third of the high-spin oxides of Mn, Fe and Co didn't settle, and so got no values. On PBEsol's, the fluoride MnF₂'s gap is 2 to 4 eV too narrow. Quantum ESPRESSO gives the bands and U. TRIQS gives the orbitals and lattice sums, and w2dynamics the Monte Carlo, which TRIQS repeats. Our own scripts run the loop, fit the self-energy, and derive gaps, masses and γ."}, "notes": ["Its times may leave out other runs that it had begun."], "structure": {"cell": {"a": 26.686, "b": 7.062, "c": 7.706, "beta": 94.37}, "sites": [["Pb", "8f", 0.2033, 0.1111, 0.3125], ["Nb", "8f", 0.071, 0.492, 0.2385], ["Se", "8f", 0.0797, 0.0754, 0.5147], ["Se", "8f", 0.1888, 0.3911, 0.9384], ["O", "4e", 0, 0.4974, 0.25], ["O", "8f", 0.0747, 0.2286, 0.6891], ["O", "8f", 0.0754, 0.2236, 0.3363], ["O", "8f", 0.0753, 0.4259, 0.0149], ["O", "8f", 0.1407, 0.0221, 0.5307], ["O", "8f", 0.1485, 0.4957, 0.2866], ["O", "8f", 0.217, 0.2343, 0.813], ["O", "8f", 0.2339, 0.4373, 0.4515]], "relaxed_in": "r²SCAN", "starting_structure": "a measured one from the Crystallography Open Database"}, "notes_on_the_results": {"notes": ["In PBEsol without spin, the d shell of Nb has under 0.25 states in the nearest 1.5 eV of the filled bands or of the empty ones. That is this method's cut-off, so it finds no open shell to correlate."]}, "run_times": {"this_calculation": ["Quantum ESPRESSO, PBEsol ground state with its orbital projections (46 atoms): 3.4 min on 16 vCPUs (AMD EPYC)."]}}